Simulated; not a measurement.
{"formula": "Cs4TeS", "space_group": "P4/mmm", "property": "refractive index and optical absorption", "method": {"name": "r²SCAN+rVV10 by independent particles, moved to HSE06's gap, without excitons, local fields, phonons or spin–orbit coupling", "program": "dft", "known_error": "In our tests on 54 crystals with direct gaps over 1.2 eV, it missed the refractive index measured below the gap by 3% on average, while Abbe numbers were about a quarter too high, and absorption near the edge was often only half the measured."}, "notes": ["If p, d or f levels of Te form a band edge, spin–orbit coupling mixes them, which can brighten a weak or forbidden transition, though not one that parity forbids.", "The onsets share the error of HSE06's gap. In our tests on 150 semiconductors to which it gave 1 to 4 eV, HSE06 missed the measured gap by 0.3 eV on average, and was up to about 1 eV too narrow in ionic ones.", "The remaining notes are on the crystal's structure and ground state.", "The gap in r²SCAN+rVV10 is typically 20 to 30% too narrow, by our tests."], "caution": "Some of these results are doubtful; see the notes after them.", "values": {"refractive_index_at_long_wavelengths": 1.9, "electronic_permittivity": 3.6, "refractive_index_at_589_nm": 2.0, "refractive_index_at_589_nm_by_polarisation": {"across c": 2.0, "along c": 2.02}, "birefringence_at_long_wavelengths": 0.013, "birefringence_at_589_nm": 0.018, "abbe_number": null, "onset_of_direct_absorption_at_1_per_μm_eV": 3.22, "onset_above_band_gap_eV": 0.56, "onset_of_direct_absorption_at_10_per_μm_eV": 3.48, "direct_absorption_at_589_nm_per_μm": 0, "efficiency_of_an_ideal_solar_cell_0.5_μm_thick_by_direct_absorption_percent": 2.9}, "structure": {"cell": {"a": 5.93, "c": 8.61}, "sites": [["Cs", "4i", 0, 0.5, 0.2705], ["Te", "1a", 0, 0, 0], ["S", "1d", 0.5, 0.5, 0.5]], "relaxed_in": "r²SCAN+rVV10", "starting_structure": "a calculated one from the Open Quantum Materials Database"}, "ground_state": {"method": "r²SCAN+rVV10", "program": "dft", "energy_above_hull_meV_per_atom": 34, "magnetic_order": "none"}, "notes_on_the_results": {"notes": ["Every transition is moved up by 0.63 eV, which makes the least direct gap 2.67 eV, as in HSE06. That is also its band gap.", "The transition across r²SCAN+rVV10's least direct gap, at Γ, is weak: its Kane energy 2|p|²/m is 0.08 eV, as a mean over polarisations (0.13 across c and 0.00 along c). That is summed over the 2 transitions within about 0.03 eV of the lowest. The first transition at that point whose mean Kane energy is 1 eV or more lies 0.56 eV higher.", "Direct absorption that is under 1 per μm, but can still matter in a thick piece, begins at the least direct gap of 2.67 eV.", "The polarisations' onsets lie close together: their spread, from where one reaches 1 per μm to where all do, is 0.01 eV.", "Up to 10 eV, the mean ε₂, smoothed by 0.1 eV, has peaks of 3.9 at 3.8 eV, 5.2 at 5.3 eV and 3.5 at 7.3 eV.", "The mean index rises by 0.1006 from 656 to 486 nm, for an Abbe number of 10.0, which doesn't count, since the crystal absorbs at or near those wavelengths.", "Sunlight (AM1.5G) offers 4.3 mA/cm² above the band gap of 2.67 eV, of which a film 500 nm thick on a mirror, with no reflection at its front, absorbs 1.4. With only the radiative loss of a perfect absorber with that gap, a film's efficiency would be 2.9%.", "Spin–orbit coupling, which is left out, narrows the least direct gap by 0.13 eV, and may move the onsets by as much."]}, "run_times": {"this_property": ["HSE06 single point (6 atoms, 32 k-points): 6 s on 16 vCPUs (Intel Xeon).", "r²SCAN+rVV10 single point with independent-particle optics (6 atoms, 64 k-points, 79 bands, k·p interpolation between the k-points): 52 s on 4 vCPUs (Intel Xeon).", "r²SCAN+rVV10 single point with independent-particle optics (6 atoms, 64 k-points, 1 k-point for the optics, 16 empty bands): 20 s on 4 vCPUs (Intel Xeon).", "Together these used 6.4 vCPU-minutes."]}}